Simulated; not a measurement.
{"molecule": "BCl(AsH3)", "what": "The cross section and rate for the ionisation of (arsine)chloroboron by electrons, with its polarisability, in the gas", "formula": "H3AsBCl", "ligands": {"AsH3": "arsine"}, "about": "Each species is calculated as one molecule in vacuum, in its lowest form found. Molecules are chosen to fill series, and some have never been made.", "note": "BCl(AsH3) has its AsH3 only loosely held, 3.1 Å from B at the nearest, with no true bond.", "series": ["The ions of MCl(AsH3), in the gas", "The ions of B(AsH3)X, in the gas", "The ions of BClL (L neutral), in the gas", "The ions of BClₙ(AsH3), in the gas"], "method": {"structure": "The lowest form found of the neutral, a singlet, from starts that the learned potential OrbMol-v2 proposed. It was relaxed in ωB97X-D3(BJ), in PySCF.", "cross_section": "The binary-encounter-Bethe (BEB) model of Kim and Rudd (Phys. Rev. A 50, 3954), a formula with no fitted constant, on the binding and kinetic energies of Hartree–Fock orbitals from PySCF 2.15.1. Those are in def2-TZVP. The level with the largest share (96%) of the orbital that ωB97X-D3(BJ)'s ion lacks is moved to ωB97M-V's vertical ionisation energy, as is any that lies above that, and the others keep Hartree–Fock's energies, which are often too deep. The rates depend strongly on those levels, so they're rougher than the peak. It's the total over all the ions that a collision gives, but leaves out excitation followed by autoionisation. Orbitals of like energies are listed together. Atoms beyond Ne have that basis uncontracted, and SBKJC core potentials, after Huo and Kim (Chem. Phys. Lett. 319, 576). Ionisation from those cores is left out.", "on_G₀W₀'s_levels": "The same sum, on ωB97X-D3(BJ)'s orbitals in that basis, with their binding energies from PySCF's G₀W₀ (density-fitted, by analytic continuation), and with no level moved. Each estimates a band of the photoelectron spectrum, without spin–orbit coupling, though beyond about 20 eV a real band often breaks up into satellites. Levels that DFT puts deeper than 40 eV only keep DFT's energies, and are marked so. A level's make-up is Löwdin's, in the free atoms' orbitals.", "dipole_and_polarisability": "ωB97M-V without its VV10 term, in PySCF, with all electrons in x2c-TZVPPall and diffuse functions. The polarisability is the electronic part alone, from the dipole in small static fields."}, "checks_against_measurements": ["On 13 measured peak cross sections of main-group molecules (etchants, CO2 and halides of Si, Ga, Ge and Sn), BEB on Hartree–Fock's levels is off by a mean of 1.54 Å² (20.6%), and it misses the limits that were set beforehand (20% in values, 50% in their differences, and 85% of those with the right sign). Its mean signed error is -9.8%, and its largest is 3.71 Å². Its differences between related molecules are 38% off, and 10 of the 11 that are clearly not zero have the right sign. On those 13, BEB on G₀W₀'s levels is off by 22.7%, and misses the limits too. On 7 more (alcohols, oxides of nitrogen and C2H2), which are too few to judge, the two are off by 12.5% and 20.6%, or 16.1% and 19.5% with a rough value for SiMe4.", "The rates, and the cross sections away from the peak, aren't checked.", "On 240 measured photoelectron bands up to 20 eV, of 50 small closed-shell molecules with no metal (matched in order), G₀W₀ is off by a mean of 0.24 eV (1.6%) and at most 1.0 eV, which passes the limit of 3% that was set beforehand. On 58 measured first bands of closed shells, many with heavy atoms, G₀W₀ is off by a mean of 0.15 eV (1.3%) and at most 0.5 eV, which passes the limit of 3% that was set beforehand. Radicals' aren't checked.", "On 16 measured polarisabilities (of hydrides, halides, three metallocenes and OsO4), ωB97M-V is off by a mean of 0.31 Å³ (3.6%), which passes the limit of 6% that was set beforehand, as do its trends. It had no case like this one, so this counts as unchecked."], "vertical_ionisation_energy_eV": {"ωB97M-V": 9.21, "PBE0-D3(BJ)": 8.91, "r²SCAN-D4": 8.75, "B2GP-PLYP-D3(BJ)": 9.08, "CCSD(T)": 9.35}, "Hartree–Fock_orbitals_[binding_eV,kinetic_eV,electrons]": [[9.6, 20.3, 2, "moved to the ionisation energy"], [10.9, 18.0, 2], [13.5, 14.9, 4], [14.2, 22.2, 4], [18.1, 26.9, 2], [22.9, 9.7, 2], [31.4, 15.9, 2], [209.9, 297.3, 2]], "BEB_cross_section_Å²": {"10 eV": 0.164, "12 eV": 0.739, "15 eV": 2.08, "20 eV": 4.74, "30 eV": 8.05, "50 eV": 10.2, "70 eV": 10.4, "100 eV": 9.7, "200 eV": 7.24, "500 eV": 4.05, "1000 eV": 2.41}, "its_peak": {"eV": 62, "Å²": 10.4}, "BEB_rate_coefficient_for_Maxwellian_electrons_m³_per_s": {"kT = 2 eV": {"value": 3.8e-16, "with_the_methods'_highest_and_lowest_ionisation_energies": [3.6e-16, 4.7e-16]}, "kT = 3 eV": {"value": 2.9e-15, "with_the_methods'_highest_and_lowest_ionisation_energies": [2.8e-15, 3.3e-15]}, "kT = 5 eV": {"value": 1.7e-14, "with_the_methods'_highest_and_lowest_ionisation_energies": [1.7e-14, 1.9e-14]}, "kT = 10 eV": {"value": 8.2e-14, "with_the_methods'_highest_and_lowest_ionisation_energies": [8.1e-14, 8.6e-14]}}, "on_G₀W₀'s_levels": {"G₀W₀_levels_[binding_eV,kinetic_eV,electrons,make-up]": [[9.4, 22.2, 2, "37% B 2s, 23% As 4p"], [10.6, 17.4, 2, "46% As 4p"], [13.0, 15.1, 4, "50% H 1s, 44% As 4p"], [13.7, 22.3, 4, "86% Cl 3p"], [17.2, 27.5, 2, "67% Cl 3p, 21% B 2s"], [20.5, 9.8, 2, "61% As 4s, 35% H 1s"], [26.9, 16.1, 2, "77% Cl 3s"], [189.3, 296.6, 2, "100% B 1s", "DFT's"]], "BEB_cross_section_Å²": {"10 eV": 0.103, "12 eV": 0.703, "15 eV": 2.23, "20 eV": 5.03, "30 eV": 8.57, "50 eV": 10.8, "70 eV": 10.9, "100 eV": 10.2, "200 eV": 7.59, "500 eV": 4.23, "1000 eV": 2.51}, "its_peak": {"eV": 61, "Å²": 11.0}, "BEB_rate_coefficient_for_Maxwellian_electrons_m³_per_s": {"kT = 2 eV": 3.8e-16, "kT = 3 eV": 2.9e-15, "kT = 5 eV": 1.8e-14, "kT = 10 eV": 8.7e-14}, "agreement": "Its first level, at 9.44 eV, is 2% above ωB97M-V's vertical ionisation energy. Its peak is 6% above that on Hartree–Fock's levels, and its rate at kT = 3 eV is 3% above theirs."}, "in_ωB97M-V": {"dipole_moment_D": 1.2, "mean_polarisability_Å³": 10.9}, "atoms_in_ωB97X-D3(BJ)_Å": "B 0.000 0.000 0.000; Cl -0.053 1.640 -0.502; As 2.554 -0.569 1.637; H 1.689 -1.330 2.617; H 3.831 -0.809 2.428; H 2.765 -1.771 0.745", "run_times": ["ωB97X-D3(BJ) relaxations of a neutral species, with its vibrations, and its single points in four functionals and with spin–orbit coupling, and its ions at that structure, its Hartree–Fock orbitals and its dipole in small fields, in PySCF (6 atoms): 293 s on 4 vCPUs (AMD EPYC).", "ωB97X-D3(BJ) single points of a neutral and its cation, with the neutral's Hartree–Fock orbitals and G0W0 levels, in PySCF (6 atoms): 35 s on 4 vCPUs (AMD EPYC)."]}